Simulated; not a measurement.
{"formula": "AgAuF3", "space_group": "Pmmn", "property": "effective masses", "method": {"name": "r²SCAN without spin–orbit coupling or phonons, as the bare bands' conductivity masses, averaged over each edge's carriers at 300 K", "program": "The DFT code and BoltzTraP2 26.3.1", "known_error": "We have no test on magnets, whose masses depend strongly on the functional."}, "notes": ["A carrier's mass is the harmonic mean over directions.", "The distance to the next band is the least at one k-point, among the states within 0.1 eV of the edge.", "Spin–orbit coupling on its heavy atoms can change the masses markedly.", "The moments are held in their order, which a real crystal may have lost at 300 K. Another order, even of nearly the same energy, can halve or double a heavy mass.", "The remaining notes are on the crystal's structure and ground state.", "r²SCAN can choose the wrong magnetic order, or give one to a crystal that really has none."], "caution": "Some of these results are doubtful; see the notes after them.", "values": {"electron_mass_mₑ": 0.54, "electron_masses_by_direction_mₑ": {"along c": 0.21, "along b": 1.6, "along a": 7.8}, "electron_density_of_states_mass_mₑ": 1.8, "effective_density_of_conduction_states_at_300_K_per_cm3": 6.2e+19, "distance_to_the_next_conduction_band_of_its_spin_eV": 0.0, "hole_mass_mₑ": 0.35, "hole_masses_by_direction_mₑ": {"along c": 0.12, "along b": 2.0, "along a": 41}, "hole_density_of_states_mass_mₑ": 3.7, "effective_density_of_valence_states_at_300_K_per_cm3": 1.8e+20, "distance_to_the_next_valence_band_of_its_spin_eV": 0.0}, "structure": {"origin_choice": 2, "cell": {"a": 5.296, "b": 6.574, "c": 4.283}, "sites": [["Ag", "2a", 0.25, 0.25, 0.1024], ["Au", "2b", 0.25, 0.75, 0.6079], ["F", "2b", 0.25, 0.75, 0.1112], ["F", "4e", 0.25, 0.0541, 0.6162]], "relaxed_in": "r²SCAN", "starting_structure": "a calculated one from the Alexandria database"}, "ground_state": {"method": "r²SCAN", "program": "dft", "energy_above_hull_meV_per_atom": 122, "magnetic_order": "antiferromagnetic"}, "notes_on_the_results": {"notes": ["The gap of these bands, 0.39 eV, is well under HSE06's, 1.91, so a light band's mass is probably too light.", "The magnetic cell is twice as large as the crystal's primitive cell. That folds the bands, so the next band can be the same one, brought from another wavevector.", "The remaining notes are on the crystal's structure and ground state.", "The crystal's relaxation began in space group P2_1/m with 10 atoms in the primitive cell, and ended within 0.03 Å of the higher symmetry of space group Pmmn.", "In r²SCAN, a gap as narrow as this crystal's is often half the real one, or less."]}, "run_times": {"this_property": ["r²SCAN single point with band energies, 7 runs (20 atoms, 288 k-points, spin-polarised): from 16 s (bands at 2 k-points) to 72 s (bands at 263 k-points) on 16 vCPUs, summing to 5.4 min.", "BoltzTraP2, band interpolation and Boltzmann transport (20 atoms, 8 bands, 824 irreducible k-points): 35 s on 4 vCPUs (AMD EPYC).", "Together these used 89 vCPU-minutes."]}}